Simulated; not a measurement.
{"formula": "K3LiSiO4", "space_group": "P2_1/c", "property": "band gap under pressure", "method": {"name": "r²SCAN, from cells of slightly less and more volume with the shape and atoms relaxed, at 0 K", "program": "dft", "known_error": "In our tests of r²SCAN on nine mostly stiff crystals without moments, the gap's dE/d ln V was on average 1.0 eV from the measured one and its dE/dP 7 meV per GPa, though a soft crystal's error per GPa can be many times that."}, "notes": ["The remaining notes are on the crystal's structure and ground state.", "The gap in r²SCAN is typically 20 to 30% too narrow, by our tests."], "structure": {"cell": {"a": 11.273, "b": 9.67, "c": 11.771, "beta": 121.46}, "sites": [["K", "4e", 0.1433, 0.0807, 0.1088], ["K", "4e", 0.1617, 0.0905, 0.591], ["K", "4e", 0.1879, 0.7417, 0.5298], ["K", "4e", 0.3106, 0.7319, 0.8407], ["K", "4e", 0.3471, 0.0873, 0.458], ["K", "4e", 0.3544, 0.0825, 0.9399], ["Li", "4e", 0.0139, 0.1346, 0.2834], ["Li", "4e", 0.4829, 0.1217, 0.7638], ["Si", "4e", 0.0242, 0.1123, 0.7833], ["Si", "4e", 0.4806, 0.1253, 0.2662], ["O", "4e", 0.0439, 0.7038, 0.6465], ["O", "4e", 0.0954, 0.5451, 0.8614], ["O", "4e", 0.1103, 0.5228, 0.3738], ["O", "4e", 0.1232, 0.2219, 0.7632], ["O", "4e", 0.3783, 0.2282, 0.1416], ["O", "4e", 0.3966, 0.5578, 0.2542], ["O", "4e", 0.3993, 0.5105, 0.7768], ["O", "4e", 0.4563, 0.7249, 0.101]], "relaxed_in": "r²SCAN", "starting_structure": "a measured one from the Crystallography Open Database"}, "values": {"gap_slope_with_pressure_meV_per_GPa": 165, "gap_slope_with_log_volume_eV": -6.57, "least_direct_gap_slope_with_log_volume_eV": -6.57, "hydrostatic_bulk_modulus_GPa": 39.9}, "ground_state": {"method": "r²SCAN", "program": "dft", "energy_above_hull_meV_per_atom": 0, "band_gap_eV": 4.56, "magnetic_order": "none"}, "notes_on_the_results": {"notes": ["With 2% less and more volume (steps of 0.02 in ln V), and the shape and atoms relaxed, the pressure changes by +0.85 and −0.75 GPa, which is a bulk modulus of 39.9 GPa. Each 1% of volume changes a by 0.36%, b by 0.40% and c by 0.22%, and the angles too.", "The r²SCAN gap changes by +133 meV when squeezed and by −130 meV when stretched, so dE/d ln V is −6.57 eV and dE/dP is 164.5 meV per GPa.", "The gap stays direct, so the least direct gap has nearly the same slope."]}, "run_times": {"this_property": ["r²SCAN relaxation in a fixed cell, 7 runs (72 atoms, 32 k-points): from 54 s to 3.2 min (both of those: 3 steps) on 16 vCPUs (Intel Xeon), summing to 11 min.", "r²SCAN single point with band energies, 3 runs (72 atoms, 8 k-points, bands at 66 k-points): 71 to 82 s each on 16 vCPUs (Intel Xeon), summing to 3.9 min.", "Together these used 3.9 vCPU-hours."]}}